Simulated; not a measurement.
{"formula": "MgF2", "space_group": "P4_2/mnm", "property": "infrared spectrum", "method": {"name": "r²SCAN, from the harmonic vibrations at Γ and the Born charges", "program": "dft", "known_error": "In our tests of r²SCAN on 200 measured infrared and Raman lines of 41 crystals, half of the frequencies were within 1.6% and nine in ten within 7%, soft ones worst, but no intensity was compared with a measurement."}, "notes": ["By symmetry, the optical modes are A1g + B1g + B2g + Eg, seen in Raman spectra alone; A2u + 3Eu, seen in infrared spectra alone; and A2g + 2B1u, seen in neither.", "The lines are at their harmonic, transverse frequencies. Stability away from Γ wasn't calculated. Intensities are areas, averaged over directions and for a mole of the formula as it's written. A relative one has the largest as 100, and is null where symmetry forbids the line. Brackets give the direction of the field that is absorbed. Only the main shares of the kinetic energy are given. A line with no motion named may still stretch bonds.", "The remaining notes are on the crystal's structure and ground state.", "The gap of a halide in r²SCAN is typically 25 to 35% too narrow, by our tests."], "caution": "Some of these results are doubtful; see the notes after them.", "structure": {"cell": {"a": 4.622, "c": 3.046}, "sites": [["Mg", "2a", 0, 0, 0], ["F", "4f", 0.303, 0.303, 0]], "relaxed_in": "r²SCAN", "starting_structure": "a calculated one from the Materials Project"}, "values": {"infrared_active_lines": 4, "strongest_line_cm-1": 461, "its_intensity_km_per_mol": 324, "total_intensity_km_per_mol": 804, "highest_polar_longitudinal_frequency_cm-1": 623, "lines": [{"frequency_cm-1": 85, "symmetry": "B1g", "relative_intensity": null, "raman_active": true, "kinetic_energy": "F 100%"}, {"frequency_cm-1": 207, "symmetry": "B1u", "relative_intensity": null, "raman_active": false, "kinetic_energy": "Mg 55%, F 45%"}, {"frequency_cm-1": 246, "symmetry": "Eu (⊥ c)", "relative_intensity": 50, "raman_active": false, "kinetic_energy": "F 72%, Mg 28%"}, {"frequency_cm-1": 298, "symmetry": "Eg", "relative_intensity": null, "raman_active": true, "kinetic_energy": "F 100%"}, {"frequency_cm-1": 299, "symmetry": "A2g", "relative_intensity": null, "raman_active": false, "kinetic_energy": "F 100%"}, {"frequency_cm-1": 408, "symmetry": "A2u (∥ c)", "relative_intensity": 87, "raman_active": false, "kinetic_energy": "Mg 61%, F 39%", "motion": "stretches Mg–F"}, {"frequency_cm-1": 413, "symmetry": "A1g", "relative_intensity": null, "raman_active": true, "kinetic_energy": "F 100%", "motion": "stretches Mg–F"}, {"frequency_cm-1": 417, "symmetry": "Eu (⊥ c)", "relative_intensity": 11, "raman_active": false, "kinetic_energy": "Mg 98%"}, {"frequency_cm-1": 431, "symmetry": "B1u", "relative_intensity": null, "raman_active": false, "kinetic_energy": "F 55%, Mg 45%", "motion": "stretches Mg–F"}, {"frequency_cm-1": 461, "symmetry": "Eu (⊥ c)", "relative_intensity": 100, "raman_active": false, "kinetic_energy": "F 65%, Mg 35%", "motion": "stretches Mg–F"}, {"frequency_cm-1": 517, "symmetry": "B2g", "relative_intensity": null, "raman_active": true, "kinetic_energy": "F 100%", "motion": "stretches Mg–F"}]}, "measured": ["The measured highest Raman-active phonon that isn't an LO mode is 515 cm⁻¹, at room temperature, by Raman scattering, on a single crystal (Porto et al., Physical Review, 1967).", "A measured frequency includes anharmonicity, which a harmonic one leaves out, and a mode that the measurement doesn't see can lie higher."], "ground_state": {"method": "r²SCAN", "program": "dft", "energy_above_hull_meV_per_atom": 0, "magnetic_order": "none"}, "notes_on_the_results": {"notes": ["The second strongest line, at 408 cm⁻¹, is 87% as strong as the strongest, so a small error could make them change places.", "The Born charges, as means over directions and each element's atoms, are 2.01 for Mg and −1.00 for F.", "The remaining notes are on the crystal's structure and ground state.", "The crystal's relaxation began in space group Pnnm with 6 atoms in the primitive cell, and ended within 0.03 Å of the higher symmetry of space group P4_2/mnm."]}, "run_times": {"this_property": ["r²SCAN DFPT Γ-point phonons, permittivity and Born charges with their ground state (6 atoms, 128 k-points, 128-point k-mesh for the density and further k-points of its own for the field's response): 13 s on 4 vCPUs (AMD EPYC)."]}}